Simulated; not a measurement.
{"formula": "Y3CuGeS7", "space_group": "P6_3", "property": "band gap under pressure", "method": {"name": "r²SCAN, from cells of slightly less and more volume with the shape and atoms relaxed, at 0 K", "program": "dft", "known_error": "In our tests of r²SCAN on nine mostly stiff crystals without moments, the gap's dE/d ln V was on average 1.0 eV from the measured one and its dE/dP 7 meV per GPa, though a soft crystal's error per GPa can be many times that."}, "notes": ["The remaining notes are on the crystal's structure and ground state.", "r²SCAN puts Cu's and Ag's filled d levels too high, so such a compound's gap is typically 0.6 to 1.1 eV too narrow, and can close."], "structure": {"cell": {"a": 9.844, "c": 5.855}, "sites": [["Y", "6c", 0.1359, 0.3582, 0], ["Cu", "2a", 0, 0, 0.0673], ["Ge", "2b", "1/3", "2/3", 0.4185], ["S", "2b", "1/3", "2/3", 0.7929], ["S", "6c", 0.0987, 0.577, 0.2593], ["S", "6c", 0.1013, 0.2581, 0.5462]], "relaxed_in": "r²SCAN", "starting_structure": "a calculated one from the Materials Project"}, "values": {"gap_slope_with_pressure_meV_per_GPa": 26.2, "gap_slope_with_log_volume_eV": -1.64, "least_direct_gap_slope_with_log_volume_eV": -1.67, "hydrostatic_bulk_modulus_GPa": 62.7}, "ground_state": {"method": "r²SCAN", "program": "dft", "energy_above_hull_meV_per_atom": 0, "band_gap_eV": 2.13, "magnetic_order": "none"}, "notes_on_the_results": {"notes": ["With 2% less and more volume (steps of 0.02 in ln V), and the shape and atoms relaxed, the pressure changes by +1.35 and −1.16 GPa, which is a bulk modulus of 62.7 GPa. Each 1% of volume changes a by 0.14% and c by 0.72%.", "The r²SCAN gap changes by +30 meV when squeezed and by −35 meV when stretched, so dE/d ln V is −1.64 eV and dE/dP is 26.2 meV per GPa.", "The least direct gap changes by +31 meV when squeezed and by −36 meV when stretched, so its dE/d ln V is −1.67 eV and its dE/dP is 26.6 meV per GPa."]}, "run_times": {"this_property": ["r²SCAN relaxation in a fixed cell, 7 runs (24 atoms, 112 k-points): from 22 s (2 steps) to 39 s (5 steps) on 16 vCPUs (AMD EPYC), summing to 3.2 min.", "r²SCAN single point with band energies, 3 runs (24 atoms, 36 k-points, bands at 35 k-points): 17 to 18 s each on 16 vCPUs (AMD EPYC), summing to 52 s.", "Together these used 66 vCPU-minutes."]}}